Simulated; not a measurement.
{"formula": "Cu3Zn4Al", "space_group": "C2/m", "property": "Bader charges", "method": {"name": "r²SCAN, with Bader's analysis of the density", "program": "our DFT code", "known_error": "In our tests on over 100 crystals, our DFT code's and VASP's mean charges of an element differed by 0.01 e in the median, and by about 0.3 e at most, in perchlorates, where our DFT code's match a calculation with all the electrons."}, "notes": ["Sites are numbered by element in the order of the structure's list, and are given only where an element's atoms differ by 0.05 e or more.", "A Bader charge is not an oxidation state: in a salt it's usually smaller, and in an alloy it also counts how the atoms share the space.", "Our own script averages the atoms' charges, and gives any maximum of the density on a bond between two like atoms of a non-metal or metalloid to those atoms.", "Electrons between the atoms, as in an electride, count as an atom's unless the density has a maximum there."], "structure": {"cell": {"a": 17.383, "b": 2.811, "c": 4.337, "beta": 102.87}, "sites": [["Cu", "2a", 0, 0, 0], ["Cu", "4i", 0.1235, 0, 0.5216], ["Zn", "4i", 0.2529, 0, 0.2553], ["Zn", "4i", 0.3768, 0, -0.0279], ["Al", "2d", 0, 0.5, 0.5]], "relaxed_in": "r²SCAN", "starting_structure": "a calculated one from the Alexandria database"}, "values": {"mean_charges_e": {"Cu": -0.55, "Zn": 0.07, "Al": 1.39}, "charges_of_unlike_sites_e": {"Cu1": -0.68, "Cu2": -0.49, "Zn1": 0.04, "Zn2": 0.1}, "mean_basin_volumes_Å3": {"Cu": 14.3, "Zn": 13.0, "Al": 8.4}}, "ground_state": {"method": "r²SCAN", "program": "our DFT code", "energy_above_hull_meV_per_atom": 37, "magnetic_order": "none"}, "run_times": {"this_property": ["Our DFT code, r²SCAN single point with Bader charges (8 atoms, 960 k-points): 21 s on 16 vCPUs (AMD EPYC)."]}}